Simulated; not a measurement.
{"material": "Ni on CdS(0001)", "family": "semiconductors under one contact", "design": {"semiconductor": "CdS", "face": "(0001)", "contact": "Ni"}, "name": "Ni on CdS(0001)", "semiconductor": "CdS", "semiconductor_face": "(0001)", "contact": "Ni", "contact_structure": "fcc", "contact_space_group": "Fm-3m", "spin": "collinear, started from parallel moments", "terminating_element": null, "segregated_element": null, "method": "Periodic cells of alternating semiconductor and contact, each with two interfaces and its own orientation of the contact, which takes the strain. The learned potential PET-MAD chose each cell's endings and arrangement. Our DFT code then relaxed all but the semiconductor's middle in r²SCAN (PAW, 480 eV). A barrier joins r²SCAN's Fermi level to the bulk's HSE06 band edges through the electrostatic potential in that middle, with spin–orbit coupling in the valence edge. It is the named face's, and the interface energy is the mean of that face's and the opposite one's. The interface energy is against the bulk semiconductor and the strained contact, whose strain energy is r²SCAN's, at the chemical potentials given, which are in the middle of any range that is left free, and against the pure element for any added atoms. What any stress in that crystal adds to their difference is taken out. The comparison with measurements doesn't test that strain energy. The interface energy with no reservoir has each cell at the potentials that favour it least, of those that the two crystals allow. A relaxation has settled once its forces are under 0.12 eV/Å and the next step promises under 0.03 eV, or once they are under 0.35 eV/Å and two steps have gained under 0.03 eV.", "check_against_measurements": {"summary": "The calculated electron barriers were compared with 84 published values, for cleanly laid metals and a few silicides on 16 semiconductors, and their difference between two semiconductors under one contact was 0.42 eV off (root mean square), or 0.38 eV without two partly finished cases. Diamond, SiC, GaN and ZnO were then set aside, as their barriers had been 0.6 to 1.2 eV off in separate checks of changing the contact, and on the other eleven it was 0.30 eV off, against 0.58 eV for predicting none, with barriers that were 0.16 eV too low on average, and nearly 0.4 eV on ZnS, ZnTe and CdTe. The difference between two contacts on one III–V crystal was worse than predicting none, and so was that between two nitrides or other such compounds on Si or Ge. On Ge, counting a later comparison, six of the seven contacts that were calculated under 0.35 eV measure 0.49 to 0.60. The ordered alloys, InAs, GaSb, AlSb, AlP, BP, BAs, BeTe, CdSe, the polar faces of CdS, compound contacts on any of these but Si and Ge, hole barriers, interface energies and the effect of changing the face are unchecked.", "properties": {"electron barrier": {"bar": "missed, with an error in a change of 0.42 eV, against a bar of 0.40 and 1.50 for predicting no change, once two partly finished cases are counted", "least_change_taken_as_resolved": "0.45 eV"}}, "failed": {"a barrier's change between two contacts on one III–V crystal": "an error in a change of 0.22 eV, against a bar of 0.40 and 0.17 for predicting no change", "a barrier's change between two nitrides or other such compounds on Si or Ge": "an error in a change of 0.36 eV, against a bar of 0.40 and 0.26 for predicting no change"}}, "notes": ["on this polar face the barrier is rough, as the potential's slope in the semiconductor's middle is followed in a straight line to the face", "every interface is clean and at 0 K; the search lets the outer 3 to 4 Å of each crystal mix, which for a reactive metal can take up most or all of the contact, as that may be only 11 Å thick", "the search is short and can miss the lowest arrangement, and the barriers have no image lowering or band bending", "the k-mesh is shifted to leave out the zone's centre, so states at a band's very edge aren't sampled; a negative barrier means that the Fermi level lies in the band, and its size is rough", "VASP supplied the band edges' small steps from the k-mesh to the true extrema, and the spin–orbit shift", "the search could add or remove outer atoms, so the element that meets the contact needn't be the one that usually ends this face"], "caution": "Some of these results are doubtful; see the notes after them.", "electron_barrier_eV": 0.29, "hole_barrier_eV": 1.87, "hse06_band_gap_eV": 2.16, "interface_energy_J_per_m2": 0.77, "interface_energy_with_no_reservoir_J_per_m2": 1.35, "values_are": "means over the cells", "cells_without_a_result": 0, "barrier_standard_error_eV": 0.13, "barrier_standard_error_is": "from these cells' scatter", "chemical_potentials_against_the_elements_eV": {"Cd": -0.81, "S": -0.81, "Ni": 0.0}, "cells": [{"contact_face": "(100)", "contact_strains_percent": [3.9, -0.1], "area_angstrom2": 75.3, "formula": "Cd34Ni96S40", "electron_barrier_eV": 0.2, "hole_barrier_eV": 1.97, "interface_energy_J_per_m2": 0.56, "rough_electron_barrier_at_the_opposite_face_eV": 0.61, "k_mesh": [4, 4, 1], "largest_force_eV_per_angstrom": 0.099, "relaxation_settled": true, "thickest_mixed_layer_angstrom": 0.0, "contact_atoms": 96, "contact_atoms_over_3.6_angstrom_from_the_semiconductors": 62, "structure_from_the_learned_potential": {"lattice_angstrom": [[0.0, 7.223, 0.0], [-10.426, -3.612, 0.0], [-2.301, -2.049, 37.835]], "species": ["Ni", "Ni", "Ni", "Ni", "Ni", "Ni", "Ni", "Ni", "Ni", "Ni", "Ni", "Ni", "Ni", "Ni", "Ni", "Ni", "Ni", "Ni", "Ni", "Ni", "Ni", "Ni", "Ni", "Ni", "S", "S", "S", "S", "Cd", "Cd", "Cd", "Cd", "S", "S", "S", "S", "S", "Cd", "Cd", "Cd", "Cd", "Cd", "S", "S", "S", "S", "S", "Cd", "Cd", "Cd", "Cd", "Cd", "S", "S", "S", "S", "S", "Cd", "Cd", "Cd", "Cd", "Cd", "S", "S", "S", "S", "S", "Cd", "Cd", "Cd", "Cd", "Cd", "S", "S", "S", "S", "S", "Cd", "Cd", "Cd", "Cd", "Cd", "S", "S", "S", "S", "S", "Cd", "Cd", "Cd", "Cd", "Cd", "S", "S", "S", "S", "S", "S", "Ni", "Ni", "Ni", "Ni", "Ni", "Ni", "Ni", "Ni", "Ni", "Ni", "Ni", "Ni", "Ni", "Ni", "Ni", "Ni", "Ni", "Ni", "Ni", "Ni", "Ni", "Ni", "Ni", "Ni", "Ni", "Ni", "Ni", "Ni", "Ni", "Ni", "Ni", "Ni", "Ni", "Ni", "Ni", "Ni", "Ni", "Ni", "Ni", "Ni", "Ni", "Ni", "Ni", "Ni", "Ni", "Ni", "Ni", "Ni", "Ni", "Ni", "Ni", "Ni", "Ni", "Ni", "Ni", "Ni", "Ni", "Ni", "Ni", "Ni", "Ni", "Ni", "Ni", "Ni", "Ni", "Ni", "Ni", "Ni", "Ni", "Ni", "Ni", "Ni"], "cartesian_positions_angstrom": [[-1.192, 0.562, -15.149], [-1.168, 4.2, -15.134], [-8.138, 4.146, -15.12], [-9.854, -1.204, -15.131], [-4.665, 4.16, -15.116], [-6.402, -1.197, -15.094], [-2.947, 5.998, -15.11], [-2.948, 2.368, -15.1], [-4.688, 0.586, -15.074], [-9.846, 2.361, -15.085], [-8.13, 0.603, -15.057], [-6.413, 2.34, -15.027], [-6.404, 4.165, -13.491], [-9.876, -3.036, -13.479], [-1.193, 2.38, -13.468], [-1.129, 5.998, -13.459], [-2.917, 4.188, -13.4], [-8.153, -1.244, -13.391], [-4.637, -1.244, -13.366], [-2.899, 0.565, -13.343], [-9.911, 0.591, -13.322], [-4.701, 2.373, -13.302], [-8.177, 2.395, -13.287], [-6.402, 0.577, -13.229], [-9.949, -1.328, -12.14], [-2.883, 2.437, -12.125], [-2.768, 5.928, -12.106], [-6.404, -1.422, -12.098], [-10.156, 2.847, -11.313], [-6.456, 2.967, -11.274], [-8.232, 0.658, -11.239], [-4.67, 0.582, -11.169], [-2.054, 3.643, -9.047], [0.01, 7.194, -8.925], [-6.238, 3.58, -8.856], [-8.336, 0.011, -8.838], [-4.182, 0.066, -8.809], [-0.099, 2.444, -8.087], [-2.067, 5.93, -8.071], [-6.246, -1.208, -8.05], [-4.019, 2.522, -8.02], [-8.348, 2.429, -7.99], [-10.426, -1.204, -5.5], [-6.256, -1.204, -5.5], [-8.341, 2.408, -5.5], [-2.085, 6.019, -5.5], [-4.17, 2.408, -5.5], [-8.341, 0.0, -4.666], [-4.17, 0.0, -4.666], [-6.256, 3.612, -4.666], [0.0, 0.0, -4.666], [-2.085, 3.612, -4.666], [-8.341, 0.0, -2.112], [-4.17, 0.0, -2.112], [-6.256, 3.612, -2.112], [0.0, 0.0, -2.112], [-2.085, 3.612, -2.112], [-10.426, -1.204, -1.277], [-6.256, -1.204, -1.277], [-8.341, 2.408, -1.277], [-2.085, 6.019, -1.277], [-4.17, 2.408, -1.277], [-10.426, -1.204, 1.277], [-6.256, -1.204, 1.277], [-8.341, 2.408, 1.277], [-2.085, 6.019, 1.277], [-4.17, 2.408, 1.277], [-8.341, 0.0, 2.112], [-4.17, 0.0, 2.112], [-6.256, 3.612, 2.112], [0.0, 0.0, 2.112], [-2.085, 3.612, 2.112], [-8.341, 0.0, 4.666], [-4.17, 0.0, 4.666], [-6.256, 3.612, 4.666], [0.0, 0.0, 4.666], [-2.085, 3.612, 4.666], [-10.426, -1.204, 5.5], [-6.256, -1.204, 5.5], [-8.341, 2.408, 5.5], [-2.085, 6.019, 5.5], [-4.17, 2.408, 5.5], [-6.225, -1.191, 8.066], [-4.195, 2.423, 8.066], [-8.366, 2.391, 8.07], [-2.058, 6.002, 8.071], [-10.423, -1.151, 8.082], [-10.425, -3.573, 8.782], [-4.137, 0.009, 8.812], [-6.286, 3.62, 8.816], [-8.314, 0.005, 8.937], [-2.108, 3.619, 8.945], [-7.025, 0.333, 11.325], [-3.432, 3.946, 11.324], [-0.018, 3.964, 11.326], [-6.934, 3.931, 11.35], [-3.521, 0.318, 11.35], [-0.015, 0.316, 11.366], [-0.013, 2.146, 12.582], [-6.966, -1.473, 12.586], [-3.491, 2.139, 12.585], [-6.966, 2.129, 12.598], [-3.484, 5.74, 12.6], [-0.017, 5.74, 12.615], [-1.76, 0.331, 12.631], [-8.696, 3.939, 12.63], [-5.247, 0.326, 12.632], [-5.207, 3.941, 12.632], [-8.717, 0.331, 12.669], [-1.74, 3.94, 12.671], [-3.496, 0.332, 14.331], [-6.958, 3.943, 14.33], [-0.016, 0.335, 14.334], [-6.963, 0.328, 14.34], [-3.492, 3.94, 14.342], [-0.016, 3.939, 14.351], [-5.229, -1.476, 14.366], [-5.226, 2.135, 14.366], [-8.703, -1.479, 14.37], [-1.755, 2.132, 14.371], [-8.701, 2.14, 14.375], [-1.757, 5.752, 14.377], [-8.701, 0.33, 16.031], [-6.963, -1.477, 16.027], [-0.017, 2.134, 16.03], [-8.7, 3.942, 16.024], [-6.961, 2.136, 16.026], [-3.493, 2.135, 16.031], [-1.758, 0.331, 16.028], [-0.017, 5.75, 16.028], [-5.228, 0.33, 16.03], [-3.495, 5.748, 16.03], [-1.757, 3.941, 16.034], [-5.227, 3.941, 16.031], [-8.702, -1.479, 17.696], [-6.964, 3.939, 17.71], [-0.015, 0.327, 17.708], [-8.701, 2.137, 17.697], [-6.965, 0.33, 17.708], [-3.494, 0.329, 17.716], [-1.755, 5.749, 17.704], [-0.015, 3.943, 17.706], [-5.23, -1.477, 17.706], [-3.492, 3.942, 17.715], [-1.754, 2.134, 17.704], [-5.228, 2.135, 17.706], [-8.699, 3.937, 19.377], [-6.971, 2.134, 19.388], [-0.008, 5.748, 19.384], [-8.702, 0.33, 19.368], [-6.974, -1.478, 19.381], [-3.494, 5.748, 19.39], [-1.747, 3.942, 19.375], [-0.007, 2.134, 19.373], [-5.23, 3.94, 19.383], [-3.489, 2.135, 19.387], [-1.751, 0.328, 19.382], [-5.239, 0.329, 19.382], [-8.704, 2.13, 21.073], [-6.992, 0.32, 21.062], [0.003, 3.931, 21.044], [-8.71, -1.475, 21.064], [-6.971, 3.944, 21.063], [-3.481, 3.939, 21.052], [-1.729, 2.137, 21.048], [0.002, 0.335, 21.056], [-5.233, 2.132, 21.058], [-3.5, 0.332, 21.057], [-1.741, 5.747, 21.054], [-5.249, -1.475, 21.056]]}, "structure_relaxed_in_r2scan": {"lattice_angstrom": [[0.0, 7.223, 0.0], [-10.426, -3.612, 0.0], [-2.3, -2.049, 37.963]], "species": ["Ni", "Ni", "Ni", "Ni", "Ni", "Ni", "Ni", "Ni", "Ni", "Ni", "Ni", "Ni", "Ni", "Ni", "Ni", "Ni", "Ni", "Ni", "Ni", "Ni", "Ni", "Ni", "Ni", "Ni", "S", "S", "S", "S", "Cd", "Cd", "Cd", "Cd", "S", "S", "S", "S", "S", "Cd", "Cd", "Cd", "Cd", "Cd", "S", "S", "S", "S", "S", "Cd", "Cd", "Cd", "Cd", "Cd", "S", "S", "S", "S", "S", "Cd", "Cd", "Cd", "Cd", "Cd", "S", "S", "S", "S", "S", "Cd", "Cd", "Cd", "Cd", "Cd", "S", "S", "S", "S", "S", "Cd", "Cd", "Cd", "Cd", "Cd", "S", "S", "S", "S", "S", "Cd", "Cd", "Cd", "Cd", "Cd", "S", "S", "S", "S", "S", "S", "Ni", "Ni", "Ni", "Ni", "Ni", "Ni", "Ni", "Ni", "Ni", "Ni", "Ni", "Ni", "Ni", "Ni", "Ni", "Ni", "Ni", "Ni", "Ni", "Ni", "Ni", "Ni", "Ni", "Ni", "Ni", "Ni", "Ni", "Ni", "Ni", "Ni", "Ni", "Ni", "Ni", "Ni", "Ni", "Ni", "Ni", "Ni", "Ni", "Ni", "Ni", "Ni", "Ni", "Ni", "Ni", "Ni", "Ni", "Ni", "Ni", "Ni", "Ni", "Ni", "Ni", "Ni", "Ni", "Ni", "Ni", "Ni", "Ni", "Ni", "Ni", "Ni", "Ni", "Ni", "Ni", "Ni", "Ni", "Ni", "Ni", "Ni", "Ni", "Ni"], "cartesian_positions_angstrom": [[-1.202, 0.567, -15.155], [-1.177, 4.195, -15.145], [-8.142, 4.15, -15.126], [-9.87, -1.211, -15.147], [-4.655, 4.169, -15.134], [-6.397, -1.205, -15.121], [-2.94, 5.995, -15.15], [-2.943, 2.374, -15.145], [-4.682, 0.58, -15.095], [-9.856, 2.365, -15.109], [-8.129, 0.594, -15.077], [-6.414, 2.351, -15.061], [-6.395, 4.186, -13.494], [-9.888, -3.022, -13.485], [-1.23, 2.383, -13.456], [-1.136, 5.999, -13.469], [-2.919, 4.197, -13.409], [-8.153, -1.241, -13.397], [-4.612, -1.238, -13.38], [-2.913, 0.569, -13.373], [-9.911, 0.578, -13.358], [-4.703, 2.382, -13.339], [-8.173, 2.393, -13.321], [-6.392, 0.571, -13.251], [-9.967, -1.323, -12.111], [-2.936, 2.442, -12.093], [-2.731, 5.935, -12.059], [-6.392, -1.419, -12.061], [-10.158, 2.852, -11.312], [-6.442, 2.95, -11.286], [-8.241, 0.65, -11.249], [-4.642, 0.555, -11.175], [-2.058, 3.638, -9.029], [0.009, 7.186, -8.913], [-6.24, 3.571, -8.855], [-8.342, 0.005, -8.83], [-4.183, 0.059, -8.793], [-0.1, 2.432, -8.102], [-2.07, 5.929, -8.079], [-6.252, -1.216, -8.062], [-4.031, 2.514, -8.031], [-8.345, 2.419, -7.997], [-10.426, -1.204, -5.5], [-6.256, -1.204, -5.5], [-8.341, 2.408, -5.5], [-2.085, 6.019, -5.5], [-4.17, 2.408, -5.5], [-8.341, 0.0, -4.666], [-4.17, 0.0, -4.666], [-6.256, 3.612, -4.666], [0.0, 0.0, -4.666], [-2.085, 3.612, -4.666], [-8.341, 0.0, -2.112], [-4.17, 0.0, -2.112], [-6.256, 3.612, -2.112], [0.0, 0.0, -2.112], [-2.085, 3.612, -2.112], [-10.426, -1.204, -1.277], [-6.256, -1.204, -1.277], [-8.341, 2.408, -1.277], [-2.085, 6.019, -1.277], [-4.17, 2.408, -1.277], [-10.426, -1.204, 1.277], [-6.256, -1.204, 1.277], [-8.341, 2.408, 1.277], [-2.085, 6.019, 1.277], [-4.17, 2.408, 1.277], [-8.341, 0.0, 2.112], [-4.17, 0.0, 2.112], [-6.256, 3.612, 2.112], [0.0, 0.0, 2.112], [-2.085, 3.612, 2.112], [-8.341, 0.0, 4.666], [-4.17, 0.0, 4.666], [-6.256, 3.612, 4.666], [0.0, 0.0, 4.666], [-2.085, 3.612, 4.666], [-10.426, -1.204, 5.5], [-6.256, -1.204, 5.5], [-8.341, 2.408, 5.5], [-2.085, 6.019, 5.5], [-4.17, 2.408, 5.5], [-6.24, -1.189, 8.038], [-4.178, 2.426, 8.04], [-8.355, 2.394, 8.037], [-2.067, 6.005, 8.037], [-10.423, -1.151, 8.055], [-10.424, -3.586, 8.761], [-4.154, 0.006, 8.798], [-6.266, 3.616, 8.802], [-8.327, 0.015, 8.938], [-2.091, 3.63, 8.95], [-7.028, 0.332, 11.271], [-3.428, 3.946, 11.271], [-0.02, 3.965, 11.282], [-6.93, 3.934, 11.287], [-3.523, 0.321, 11.288], [-0.014, 0.322, 11.302], [-0.014, 2.147, 12.587], [-6.966, -1.472, 12.585], [-3.487, 2.14, 12.582], [-6.968, 2.131, 12.592], [-3.489, 5.743, 12.596], [-0.017, 5.745, 12.612], [-1.759, 0.331, 12.612], [-8.695, 3.939, 12.611], [-5.247, 0.33, 12.607], [-5.207, 3.938, 12.607], [-8.717, 0.333, 12.639], [-1.741, 3.943, 12.643], [-3.496, 0.33, 14.339], [-6.959, 3.941, 14.337], [-0.015, 0.333, 14.344], [-6.965, 0.328, 14.345], [-3.491, 3.939, 14.347], [-0.015, 3.938, 14.355], [-5.228, -1.477, 14.344], [-5.226, 2.134, 14.342], [-8.702, -1.48, 14.347], [-1.754, 2.131, 14.349], [-8.699, 2.14, 14.351], [-1.756, 5.753, 14.354], [-8.7, 0.33, 16.031], [-6.963, -1.477, 16.028], [-0.014, 2.136, 16.029], [-8.699, 3.941, 16.024], [-6.96, 2.134, 16.027], [-3.492, 2.136, 16.03], [-1.756, 0.33, 16.026], [-0.015, 5.746, 16.028], [-5.228, 0.33, 16.029], [-3.494, 5.745, 16.03], [-1.755, 3.941, 16.033], [-5.227, 3.94, 16.03], [-8.702, -1.482, 17.724], [-6.964, 3.939, 17.731], [-0.014, 0.328, 17.727], [-8.702, 2.14, 17.725], [-6.969, 0.33, 17.732], [-3.493, 0.329, 17.732], [-1.754, 5.752, 17.728], [-0.012, 3.943, 17.728], [-5.23, -1.476, 17.729], [-3.486, 3.941, 17.734], [-1.75, 2.13, 17.727], [-5.227, 2.134, 17.73], [-8.701, 3.938, 19.439], [-6.969, 2.135, 19.443], [-0.01, 5.744, 19.444], [-8.706, 0.33, 19.433], [-6.975, -1.477, 19.44], [-3.492, 5.747, 19.44], [-1.743, 3.943, 19.433], [-0.009, 2.138, 19.439], [-5.223, 3.939, 19.438], [-3.484, 2.138, 19.439], [-1.75, 0.329, 19.441], [-5.24, 0.33, 19.44], [-8.704, 2.139, 21.162], [-6.993, 0.322, 21.151], [-0.004, 3.933, 21.142], [-8.708, -1.48, 21.158], [-6.963, 3.943, 21.146], [-3.474, 3.943, 21.14], [-1.735, 2.131, 21.142], [-0.004, 0.331, 21.15], [-5.228, 2.133, 21.136], [-3.499, 0.332, 21.139], [-1.746, 5.755, 21.144], [-5.243, -1.476, 21.135]]}}, {"contact_face": "(111)", "contact_strains_percent": [-2.1, -2.1], "area_angstrom2": 45.2, "formula": "Cd20Ni62S25", "electron_barrier_eV": 0.54, "hole_barrier_eV": 1.62, "interface_energy_J_per_m2": 0.85, "rough_electron_barrier_at_the_opposite_face_eV": 0.2, "k_mesh": [4, 4, 1], "largest_force_eV_per_angstrom": 0.049, "relaxation_settled": true, "thickest_mixed_layer_angstrom": 0.4, "contact_atoms": 62, "contact_atoms_over_3.6_angstrom_from_the_semiconductors": 39, "structure_from_the_learned_potential": {"lattice_angstrom": [[0.0, 7.223, 0.0], [-6.256, -3.612, 0.0], [0.722, -1.178, 38.215]], "species": ["Ni", "Ni", "Ni", "Ni", "Ni", "Ni", "Ni", "Ni", "Ni", "Ni", "Ni", "Ni", "Ni", "Ni", "Ni", "Ni", "Ni", "Ni", "S", "S", "S", "Ni", "Cd", "Cd", "S", "S", "S", "Cd", "Cd", "Cd", "S", "S", "S", "Cd", "Cd", "Cd", "S", "S", "S", "Cd", "Cd", "Cd", "S", "S", "S", "Cd", "Cd", "Cd", "S", "S", "S", "Cd", "Cd", "Cd", "S", "S", "S", "Cd", "Cd", "Cd", "S", "S", "S", "S", "Ni", "Ni", "Ni", "Ni", "Ni", "Ni", "Ni", "Ni", "Ni", "Ni", "Ni", "Ni", "Ni", "Ni", "Ni", "Ni", "Ni", "Ni", "Ni", "Ni", "Ni", "Ni", "Ni", "Ni", "Ni", "Ni", "Ni", "Ni", "Ni", "Ni", "Ni", "Ni", "Ni", "Ni", "Ni", "Ni", "Ni", "Ni", "Ni", "Ni", "Ni", "Ni", "Ni"], "cartesian_positions_angstrom": [[-4.866, -1.211, -15.678], [-2.778, -0.005, -15.677], [-4.866, 1.2, -15.676], [-0.703, 3.616, -15.648], [-2.784, 4.798, -15.647], [-2.767, 2.404, -15.647], [-0.7, 1.194, -15.632], [-4.866, 3.613, -15.633], [-0.688, 6.011, -15.633], [-3.508, -1.23, -13.679], [-5.559, 0.033, -13.677], [-3.439, 1.178, -13.675], [-5.554, -2.421, -13.605], [-1.383, 0.002, -13.603], [-5.567, 2.402, -13.605], [-1.365, 2.416, -13.583], [-1.411, 4.823, -13.582], [-3.473, 3.578, -13.579], [-2.295, -1.072, -11.915], [-6.028, -1.1, -11.912], [-4.186, 2.155, -11.914], [-4.169, -0.002, -11.407], [-0.001, 7.216, -11.207], [-2.08, 3.606, -11.202], [-4.174, 0.0, -9.118], [-6.26, 3.61, -8.753], [-2.088, 3.611, -8.747], [-2.187, -1.15, -8.03], [-6.164, -1.149, -8.031], [-4.174, 2.297, -8.03], [-6.256, -1.204, -5.5], [-2.085, 6.019, -5.5], [-4.17, 2.408, -5.5], [-4.17, 0.0, -4.666], [0.0, 0.0, -4.666], [-2.085, 3.612, -4.666], [-4.17, 0.0, -2.112], [0.0, 0.0, -2.112], [-2.085, 3.612, -2.112], [-6.256, -1.204, -1.277], [-2.085, 6.019, -1.277], [-4.17, 2.408, -1.277], [-6.256, -1.204, 1.277], [-2.085, 6.019, 1.277], [-4.17, 2.408, 1.277], [-4.17, 0.0, 2.112], [0.0, 0.0, 2.112], [-2.085, 3.612, 2.112], [-4.17, 0.0, 4.666], [0.0, 0.0, 4.666], [-2.085, 3.612, 4.666], [-6.256, -1.204, 5.5], [-2.085, 6.019, 5.5], [-4.17, 2.408, 5.5], [0.006, 2.411, 8.064], [-2.076, -1.201, 8.064], [-4.161, 2.409, 8.064], [-6.259, 3.62, 8.862], [-4.152, 0.01, 8.861], [-2.076, 3.601, 8.868], [-2.066, 1.22, 10.946], [-2.147, 4.474, 11.431], [-5.461, 3.281, 11.43], [-4.843, -0.477, 11.431], [-4.148, -2.39, 12.353], [-0.507, 1.11, 12.431], [-2.947, -0.066, 12.433], [-2.74, 2.624, 12.434], [-0.904, 5.921, 12.439], [-4.838, 1.483, 12.44], [-0.456, 3.499, 12.446], [-5.526, -2.375, 14.475], [-3.47, 3.637, 14.475], [-3.448, -1.201, 14.476], [-1.39, 0.012, 14.474], [-3.45, 1.249, 14.476], [-1.349, 2.414, 14.477], [-1.373, 4.796, 14.489], [-5.499, 0.035, 14.49], [-5.571, 2.454, 14.49], [-4.152, 2.429, 16.502], [-6.232, 1.225, 16.506], [-4.14, 0.021, 16.505], [-2.066, 3.627, 16.503], [-6.231, -1.179, 16.499], [-4.148, -2.387, 16.51], [-2.062, 1.225, 16.499], [-6.236, -3.584, 16.505], [-2.059, -1.186, 16.499], [-4.842, 1.226, 18.524], [-0.67, 3.632, 18.52], [-4.842, -1.181, 18.52], [-2.756, 2.429, 18.521], [-0.672, 1.227, 18.521], [-4.842, 3.631, 18.526], [-2.753, 0.021, 18.52], [-0.669, 6.041, 18.524], [-2.755, 4.836, 18.52], [-5.537, 0.022, 20.542], [-1.364, 2.429, 20.545], [-5.539, -2.387, 20.537], [-3.447, 1.228, 20.538], [-1.362, 0.023, 20.542], [-5.534, 2.428, 20.556], [-3.449, -1.183, 20.529], [-1.361, 4.833, 20.537], [-3.449, 3.63, 20.542]]}, "structure_relaxed_in_r2scan": {"lattice_angstrom": [[0.0, 7.223, 0.0], [-6.256, -3.612, 0.0], [0.712, -1.191, 38.309]], "species": ["Ni", "Ni", "Ni", "Ni", "Ni", "Ni", "Ni", "Ni", "Ni", "Ni", "Ni", "Ni", "Ni", "Ni", "Ni", "Ni", "Ni", "Ni", "S", "S", "S", "Ni", "Cd", "Cd", "S", "S", "S", "Cd", "Cd", "Cd", "S", "S", "S", "Cd", "Cd", "Cd", "S", "S", "S", "Cd", "Cd", "Cd", "S", "S", "S", "Cd", "Cd", "Cd", "S", "S", "S", "Cd", "Cd", "Cd", "S", "S", "S", "Cd", "Cd", "Cd", "S", "S", "S", "S", "Ni", "Ni", "Ni", "Ni", "Ni", "Ni", "Ni", "Ni", "Ni", "Ni", "Ni", "Ni", "Ni", "Ni", "Ni", "Ni", "Ni", "Ni", "Ni", "Ni", "Ni", "Ni", "Ni", "Ni", "Ni", "Ni", "Ni", "Ni", "Ni", "Ni", "Ni", "Ni", "Ni", "Ni", "Ni", "Ni", "Ni", "Ni", "Ni", "Ni", "Ni", "Ni", "Ni"], "cartesian_positions_angstrom": [[-4.864, -1.215, -15.723], [-2.778, -0.008, -15.725], [-4.869, 1.193, -15.723], [-0.7, 3.612, -15.705], [-2.786, 4.796, -15.703], [-2.768, 2.399, -15.7], [-0.699, 1.188, -15.688], [-4.865, 3.61, -15.685], [-0.687, 6.008, -15.687], [-3.504, -1.23, -13.709], [-5.561, 0.02, -13.709], [-3.45, 1.174, -13.713], [-5.563, -2.417, -13.655], [-1.387, -0.012, -13.657], [-5.558, 2.4, -13.654], [-1.37, 2.41, -13.649], [-1.41, 4.818, -13.649], [-3.473, 3.576, -13.645], [-2.255, -1.064, -11.884], [-6.046, -1.112, -11.879], [-4.173, 2.205, -11.89], [-4.163, 0.017, -11.465], [0.011, 7.224, -11.197], [-2.066, 3.626, -11.21], [-4.168, 0.01, -9.109], [-6.25, 3.618, -8.726], [-2.08, 3.62, -8.735], [-2.18, -1.141, -8.041], [-6.156, -1.139, -8.04], [-4.162, 2.305, -8.04], [-6.256, -1.204, -5.5], [-2.085, 6.019, -5.5], [-4.17, 2.408, -5.5], [-4.17, 0.0, -4.666], [0.0, 0.0, -4.666], [-2.085, 3.612, -4.666], [-4.17, 0.0, -2.112], [0.0, 0.0, -2.112], [-2.085, 3.612, -2.112], [-6.256, -1.204, -1.277], [-2.085, 6.019, -1.277], [-4.17, 2.408, -1.277], [-6.256, -1.204, 1.277], [-2.085, 6.019, 1.277], [-4.17, 2.408, 1.277], [-4.17, 0.0, 2.112], [0.0, 0.0, 2.112], [-2.085, 3.612, 2.112], [-4.17, 0.0, 4.666], [0.0, 0.0, 4.666], [-2.085, 3.612, 4.666], [-6.256, -1.204, 5.5], [-2.085, 6.019, 5.5], [-4.17, 2.408, 5.5], [0.02, 2.426, 8.048], [-2.071, -1.227, 8.049], [-4.191, 2.416, 8.049], [-6.288, 3.645, 8.911], [-4.117, 0.019, 8.894], [-2.089, 3.562, 8.909], [-2.05, 1.222, 10.876], [-2.173, 4.582, 11.43], [-5.331, 3.259, 11.43], [-4.912, -0.543, 11.422], [-4.139, -2.368, 12.388], [-0.473, 1.125, 12.417], [-2.936, -0.084, 12.411], [-2.768, 2.64, 12.403], [-0.831, 5.952, 12.437], [-4.843, 1.417, 12.45], [-0.503, 3.543, 12.424], [-5.514, -2.369, 14.511], [-3.46, 3.649, 14.504], [-3.443, -1.19, 14.513], [-1.374, 0.025, 14.463], [-3.443, 1.251, 14.467], [-1.348, 2.427, 14.455], [-1.364, 4.816, 14.479], [-5.5, 0.042, 14.477], [-5.555, 2.459, 14.486], [-4.145, 2.432, 16.508], [-6.227, 1.23, 16.504], [-4.134, 0.026, 16.513], [-2.058, 3.63, 16.509], [-6.226, -1.174, 16.501], [-4.141, -2.383, 16.532], [-2.057, 1.229, 16.493], [-6.229, -3.576, 16.518], [-2.051, -1.184, 16.505], [-4.843, 1.218, 18.539], [-0.671, 3.627, 18.534], [-4.845, -1.186, 18.539], [-2.756, 2.421, 18.536], [-0.678, 1.221, 18.539], [-4.845, 3.622, 18.547], [-2.754, 0.014, 18.537], [-0.67, 6.034, 18.539], [-2.755, 4.828, 18.541], [-5.539, 0.013, 20.574], [-1.369, 2.421, 20.575], [-5.544, -2.397, 20.565], [-3.452, 1.216, 20.567], [-1.366, 0.011, 20.574], [-5.539, 2.419, 20.594], [-3.455, -1.194, 20.564], [-1.365, 4.822, 20.567], [-3.454, 3.62, 20.574]]}}, {"contact_face": "(100)", "contact_strains_percent": [1.8, -2.1], "area_angstrom2": 90.4, "formula": "Cd41Ni120S48", "electron_barrier_eV": 0.13, "hole_barrier_eV": 2.03, "interface_energy_J_per_m2": 0.89, "rough_electron_barrier_at_the_opposite_face_eV": 0.13, "k_mesh": [4, 2, 1], "largest_force_eV_per_angstrom": 0.1, "relaxation_settled": true, "thickest_mixed_layer_angstrom": 0.0, "contact_atoms": 120, "contact_atoms_over_3.6_angstrom_from_the_semiconductors": 78, "structure_from_the_learned_potential": {"lattice_angstrom": [[0.0, 7.223, 0.0], [-12.511, 0.0, 0.0], [-4.423, -1.768, 38.256]], "species": ["Ni", "Ni", "Ni", "Ni", "Ni", "Ni", "Ni", "Ni", "Ni", "Ni", "Ni", "Ni", "Ni", "Ni", "Ni", "Ni", "Ni", "Ni", "Ni", "Ni", "Ni", "Ni", "Ni", "Ni", "Ni", "Ni", "Ni", "Ni", "Ni", "Ni", "S", "S", "S", "S", "S", "Cd", "Cd", "Cd", "Cd", "Cd", "S", "S", "S", "S", "S", "S", "Cd", "Cd", "Cd", "Cd", "Cd", "Cd", "S", "S", "S", "S", "S", "S", "Cd", "Cd", "Cd", "Cd", "Cd", "Cd", "S", "S", "S", "S", "S", "S", "Cd", "Cd", "Cd", "Cd", "Cd", "Cd", "S", "S", "S", "S", "S", "S", "Cd", "Cd", "Cd", "Cd", "Cd", "Cd", "S", "S", "S", "S", "S", "S", "Cd", "Cd", "Cd", "Cd", "Cd", "Cd", "S", "S", "S", "S", "S", "S", "Cd", "Cd", "Cd", "Cd", "Cd", "Cd", "S", "S", "S", "S", "S", "S", "S", "Ni", "Ni", "Ni", "Ni", "Ni", "Ni", "Ni", "Ni", "Ni", "Ni", "Ni", "Ni", "Ni", "Ni", "Ni", "Ni", "Ni", "Ni", "Ni", "Ni", "Ni", "Ni", "Ni", "Ni", "Ni", "Ni", "Ni", "Ni", "Ni", "Ni", "Ni", "Ni", "Ni", "Ni", "Ni", "Ni", "Ni", "Ni", "Ni", "Ni", "Ni", "Ni", "Ni", "Ni", "Ni", "Ni", "Ni", "Ni", "Ni", "Ni", "Ni", "Ni", "Ni", "Ni", "Ni", "Ni", "Ni", "Ni", "Ni", "Ni", "Ni", "Ni", "Ni", "Ni", "Ni", "Ni", "Ni", "Ni", "Ni", "Ni", "Ni", "Ni", "Ni", "Ni", "Ni", "Ni", "Ni", "Ni", "Ni", "Ni", "Ni", "Ni", "Ni", "Ni", "Ni", "Ni", "Ni", "Ni", "Ni", "Ni"], "cartesian_positions_angstrom": [[-6.206, 2.368, -15.181], [-8.719, 2.343, -15.172], [-3.722, 4.813, -15.141], [-3.675, 2.384, -15.14], [-6.22, 4.79, -15.144], [-3.7, 7.206, -15.132], [-1.198, 4.792, -15.121], [-1.224, 7.237, -15.118], [-6.205, 7.185, -15.136], [-11.254, 2.388, -15.119], [-11.21, 7.193, -15.117], [-8.71, 7.16, -15.129], [-8.711, 4.802, -15.126], [-11.209, 4.777, -15.112], [-1.204, 2.395, -15.097], [-4.991, 3.593, -13.474], [-7.45, 3.558, -13.468], [-9.951, 3.558, -13.456], [-2.476, 6.037, -13.428], [-12.462, 6.009, -13.382], [-4.941, 1.175, -13.399], [-7.457, 1.148, -13.39], [-9.945, 1.158, -13.376], [-12.502, 1.218, -13.354], [-2.466, 3.617, -13.339], [-4.934, 5.951, -13.327], [-7.446, 5.922, -13.313], [-9.964, 5.933, -13.294], [-2.452, 1.196, -13.261], [-12.467, 3.587, -13.258], [-11.249, 7.261, -12.083], [-8.67, 2.448, -12.084], [-1.262, 4.927, -12.06], [-6.18, 7.206, -12.065], [-3.828, 2.496, -12.054], [-6.222, 4.245, -11.32], [-3.425, 6.87, -11.23], [-10.91, 4.168, -11.216], [-1.027, 2.045, -11.112], [-8.707, 6.554, -11.129], [-0.121, 0.057, -9.055], [-2.022, 3.488, -9.035], [-6.22, 3.641, -8.897], [-4.103, 7.149, -8.846], [-10.498, 3.726, -8.805], [-8.4, 0.03, -8.782], [-8.364, 2.509, -8.076], [-4.078, 2.384, -8.069], [-1.98, 5.892, -8.046], [-6.262, 6.049, -8.021], [-10.619, 6.181, -8.005], [-0.015, 2.344, -7.97], [-10.426, 6.019, -5.5], [-12.511, 2.408, -5.5], [-6.256, 6.019, -5.5], [-8.341, 2.408, -5.5], [-2.085, 6.019, -5.5], [-4.17, 2.408, -5.5], [-8.341, 0.0, -4.666], [-10.426, 3.612, -4.666], [-4.17, 0.0, -4.666], [-6.256, 3.612, -4.666], [0.0, 0.0, -4.666], [-2.085, 3.612, -4.666], [-8.341, 0.0, -2.112], [-10.426, 3.612, -2.112], [-4.17, 0.0, -2.112], [-6.256, 3.612, -2.112], [0.0, 0.0, -2.112], [-2.085, 3.612, -2.112], [-10.426, 6.019, -1.277], [-12.511, 2.408, -1.277], [-6.256, 6.019, -1.277], [-8.341, 2.408, -1.277], [-2.085, 6.019, -1.277], [-4.17, 2.408, -1.277], [-10.426, 6.019, 1.277], [-12.511, 2.408, 1.277], [-6.256, 6.019, 1.277], [-8.341, 2.408, 1.277], [-2.085, 6.019, 1.277], [-4.17, 2.408, 1.277], [-8.341, 0.0, 2.112], [-10.426, 3.612, 2.112], [-4.17, 0.0, 2.112], [-6.256, 3.612, 2.112], [0.0, 0.0, 2.112], [-2.085, 3.612, 2.112], [-8.341, 0.0, 4.666], [-10.426, 3.612, 4.666], [-4.17, 0.0, 4.666], [-6.256, 3.612, 4.666], [0.0, 0.0, 4.666], [-2.085, 3.612, 4.666], [-10.426, 6.019, 5.5], [-12.511, 2.408, 5.5], [-6.256, 6.019, 5.5], [-8.341, 2.408, 5.5], [-2.085, 6.019, 5.5], [-4.17, 2.408, 5.5], [-8.252, 2.34, 8.042], [-10.458, 5.918, 8.049], [-2.13, 6.071, 8.071], [-6.287, 6.059, 8.076], [-4.159, 2.462, 8.074], [-0.016, 2.382, 8.109], [-10.374, 3.522, 8.821], [-12.515, 7.181, 8.825], [-8.413, 7.18, 8.864], [-2.076, 3.666, 8.88], [-4.217, 0.058, 8.896], [-6.25, 3.658, 8.89], [-9.827, 2.535, 11.172], [-9.058, 6.659, 11.396], [-12.142, 6.8, 11.404], [-4.326, 6.399, 11.433], [-6.849, 4.128, 11.431], [-1.778, 4.087, 11.456], [-4.369, 1.974, 11.457], [-10.544, 0.796, 12.328], [-10.619, 5.589, 12.579], [-8.24, 2.96, 12.608], [-5.585, 0.552, 12.638], [-3.11, 0.57, 12.647], [-0.581, 5.41, 12.731], [-3.046, 5.363, 12.762], [-5.621, 5.353, 12.758], [-8.082, 5.386, 12.754], [-7.998, 0.62, 12.792], [-3.078, 2.98, 12.809], [-5.681, 2.958, 12.809], [-0.698, 0.665, 12.832], [-0.597, 2.982, 12.841], [-10.782, 3.24, 12.846], [-9.398, 1.844, 14.455], [-11.857, 6.669, 14.486], [-9.376, 6.666, 14.473], [-4.356, 6.594, 14.503], [-11.862, 1.835, 14.503], [-9.403, 4.271, 14.495], [-6.911, 4.191, 14.503], [-6.896, 1.79, 14.504], [-4.381, 1.786, 14.516], [-1.88, 6.629, 14.524], [-6.835, 6.623, 14.51], [-1.886, 1.789, 14.545], [-1.865, 4.225, 14.552], [-4.376, 4.195, 14.544], [-11.89, 4.292, 14.559], [-3.128, 0.6, 16.243], [-0.607, 0.618, 16.232], [-10.62, 0.635, 16.224], [-8.142, 0.617, 16.209], [-5.627, 0.599, 16.231], [-3.124, 5.42, 16.238], [-0.624, 5.453, 16.258], [-10.625, 5.466, 16.226], [-8.136, 5.435, 16.216], [-5.634, 5.414, 16.223], [-3.137, 3.006, 16.247], [-0.618, 3.025, 16.245], [-10.627, 3.037, 16.222], [-8.147, 3.021, 16.218], [-5.637, 3.003, 16.231], [-1.878, 6.635, 17.967], [-11.877, 6.644, 17.962], [-9.377, 6.643, 17.956], [-6.884, 6.631, 17.947], [-4.382, 6.625, 17.956], [-1.879, 4.223, 17.958], [-11.879, 4.234, 17.954], [-9.38, 4.234, 17.949], [-6.885, 4.223, 17.944], [-4.386, 4.221, 17.958], [-1.874, 1.814, 17.958], [-11.877, 1.824, 17.959], [-9.38, 1.825, 17.954], [-6.886, 1.815, 17.947], [-4.383, 1.808, 17.96], [-0.63, 5.427, 19.675], [-10.63, 5.43, 19.673], [-8.125, 5.434, 19.674], [-5.632, 5.43, 19.678], [-3.134, 5.426, 19.681], [-0.63, 3.018, 19.676], [-10.629, 3.027, 19.675], [-8.126, 3.026, 19.674], [-5.631, 3.023, 19.676], [-3.134, 3.019, 19.68], [-0.626, 0.614, 19.683], [-10.629, 0.618, 19.679], [-8.126, 0.618, 19.676], [-5.631, 0.613, 19.676], [-3.133, 0.61, 19.682], [-11.89, 4.22, 21.389], [-9.378, 4.233, 21.391], [-6.872, 4.232, 21.409], [-4.381, 4.231, 21.412], [-1.886, 4.217, 21.407], [-11.887, 1.818, 21.39], [-9.37, 1.822, 21.398], [-6.873, 1.827, 21.399], [-4.387, 1.823, 21.409], [-1.888, 1.811, 21.405], [-11.885, 6.617, 21.396], [-9.377, 6.632, 21.393], [-6.876, 6.644, 21.402], [-4.382, 6.634, 21.413], [-1.884, 6.623, 21.403]]}, "structure_relaxed_in_r2scan": {"lattice_angstrom": [[0.0, 7.223, 0.0], [-12.511, 0.0, 0.0], [-4.418, -1.762, 38.375]], "species": ["Ni", "Ni", "Ni", "Ni", "Ni", "Ni", "Ni", "Ni", "Ni", "Ni", "Ni", "Ni", "Ni", "Ni", "Ni", "Ni", "Ni", "Ni", "Ni", "Ni", "Ni", "Ni", "Ni", "Ni", "Ni", "Ni", "Ni", "Ni", "Ni", "Ni", "S", "S", "S", "S", "S", "Cd", "Cd", "Cd", "Cd", "Cd", "S", "S", "S", "S", "S", "S", "Cd", "Cd", "Cd", "Cd", "Cd", "Cd", "S", "S", "S", "S", "S", "S", "Cd", "Cd", "Cd", "Cd", "Cd", "Cd", "S", "S", "S", "S", "S", "S", "Cd", "Cd", "Cd", "Cd", "Cd", "Cd", "S", "S", "S", "S", "S", "S", "Cd", "Cd", "Cd", "Cd", "Cd", "Cd", "S", "S", "S", "S", "S", "S", "Cd", "Cd", "Cd", "Cd", "Cd", "Cd", "S", "S", "S", "S", "S", "S", "Cd", "Cd", "Cd", "Cd", "Cd", "Cd", "S", "S", "S", "S", "S", "S", "S", "Ni", "Ni", "Ni", "Ni", "Ni", "Ni", "Ni", "Ni", "Ni", "Ni", "Ni", "Ni", "Ni", "Ni", "Ni", "Ni", "Ni", "Ni", "Ni", "Ni", "Ni", "Ni", "Ni", "Ni", "Ni", "Ni", "Ni", "Ni", "Ni", "Ni", "Ni", "Ni", "Ni", "Ni", "Ni", "Ni", "Ni", "Ni", "Ni", "Ni", "Ni", "Ni", "Ni", "Ni", "Ni", "Ni", "Ni", "Ni", "Ni", "Ni", "Ni", "Ni", "Ni", "Ni", "Ni", "Ni", "Ni", "Ni", "Ni", "Ni", "Ni", "Ni", "Ni", "Ni", "Ni", "Ni", "Ni", "Ni", "Ni", "Ni", "Ni", "Ni", "Ni", "Ni", "Ni", "Ni", "Ni", "Ni", "Ni", "Ni", "Ni", "Ni", "Ni", "Ni", "Ni", "Ni", "Ni", "Ni", "Ni", "Ni"], "cartesian_positions_angstrom": [[-6.21, 2.364, -15.21], [-8.717, 2.347, -15.196], [-3.722, 4.807, -15.18], [-3.686, 2.375, -15.177], [-6.219, 4.78, -15.18], [-3.703, 7.196, -15.165], [-1.201, 4.793, -15.165], [-1.222, 7.23, -15.153], [-6.208, 7.185, -15.174], [-11.24, 2.388, -15.157], [-11.217, 7.196, -15.159], [-8.712, 7.168, -15.161], [-8.706, 4.804, -15.16], [-11.206, 4.779, -15.156], [-1.206, 2.387, -15.141], [-4.979, 3.589, -13.498], [-7.442, 3.565, -13.488], [-9.954, 3.567, -13.483], [-2.464, 6.024, -13.452], [-12.464, 6.009, -13.407], [-4.967, 1.166, -13.417], [-7.455, 1.151, -13.405], [-9.933, 1.17, -13.389], [-12.484, 1.21, -13.398], [-2.479, 3.615, -13.378], [-4.926, 5.951, -13.376], [-7.459, 5.927, -13.352], [-9.976, 5.942, -13.338], [-2.462, 1.196, -13.318], [-12.474, 3.589, -13.321], [-11.247, 7.253, -12.066], [-8.662, 2.484, -12.062], [-1.258, 4.903, -12.064], [-6.176, 7.147, -12.033], [-3.835, 2.483, -12.044], [-6.211, 4.213, -11.332], [-3.422, 6.892, -11.258], [-10.934, 4.146, -11.24], [-1.043, 2.035, -11.152], [-8.722, 6.622, -11.168], [-0.116, 0.059, -9.014], [-2.027, 3.496, -9.02], [-6.218, 3.648, -8.895], [-4.098, 7.139, -8.854], [-10.514, 3.728, -8.812], [-8.404, 0.024, -8.786], [-8.373, 2.51, -8.109], [-4.077, 2.374, -8.091], [-1.983, 5.892, -8.053], [-6.258, 6.053, -8.036], [-10.607, 6.174, -8.013], [-0.026, 2.352, -7.978], [-10.426, 6.019, -5.5], [-12.511, 2.408, -5.5], [-6.256, 6.019, -5.5], [-8.341, 2.408, -5.5], [-2.085, 6.019, -5.5], [-4.17, 2.408, -5.5], [-8.341, 0.0, -4.666], [-10.426, 3.612, -4.666], [-4.17, 0.0, -4.666], [-6.256, 3.612, -4.666], [0.0, 0.0, -4.666], [-2.085, 3.612, -4.666], [-8.341, 0.0, -2.112], [-10.426, 3.612, -2.112], [-4.17, 0.0, -2.112], [-6.256, 3.612, -2.112], [0.0, 0.0, -2.112], [-2.085, 3.612, -2.112], [-10.426, 6.019, -1.277], [-12.511, 2.408, -1.277], [-6.256, 6.019, -1.277], [-8.341, 2.408, -1.277], [-2.085, 6.019, -1.277], [-4.17, 2.408, -1.277], [-10.426, 6.019, 1.277], [-12.511, 2.408, 1.277], [-6.256, 6.019, 1.277], [-8.341, 2.408, 1.277], [-2.085, 6.019, 1.277], [-4.17, 2.408, 1.277], [-8.341, 0.0, 2.112], [-10.426, 3.612, 2.112], [-4.17, 0.0, 2.112], [-6.256, 3.612, 2.112], [0.0, 0.0, 2.112], [-2.085, 3.612, 2.112], [-8.341, 0.0, 4.666], [-10.426, 3.612, 4.666], [-4.17, 0.0, 4.666], [-6.256, 3.612, 4.666], [0.0, 0.0, 4.666], [-2.085, 3.612, 4.666], [-10.426, 6.019, 5.5], [-12.511, 2.408, 5.5], [-6.256, 6.019, 5.5], [-8.341, 2.408, 5.5], [-2.085, 6.019, 5.5], [-4.17, 2.408, 5.5], [-8.29, 2.366, 8.015], [-10.456, 5.943, 8.018], [-2.125, 6.065, 8.045], [-6.298, 6.066, 8.05], [-4.176, 2.465, 8.054], [-0.014, 2.392, 8.068], [-10.408, 3.573, 8.874], [-12.514, 7.201, 8.826], [-8.412, 7.214, 8.876], [-2.077, 3.653, 8.865], [-4.213, 0.051, 8.868], [-6.277, 3.657, 8.876], [-9.841, 2.511, 11.126], [-9.057, 6.637, 11.346], [-12.155, 6.782, 11.35], [-4.324, 6.418, 11.377], [-6.844, 4.111, 11.402], [-1.767, 4.053, 11.411], [-4.382, 1.973, 11.469], [-10.566, 0.764, 12.382], [-10.616, 5.548, 12.614], [-8.245, 2.966, 12.622], [-5.588, 0.555, 12.637], [-3.116, 0.578, 12.645], [-0.606, 5.413, 12.727], [-3.055, 5.364, 12.764], [-5.612, 5.357, 12.761], [-8.058, 5.394, 12.751], [-8.034, 0.615, 12.809], [-3.086, 2.994, 12.815], [-5.693, 2.964, 12.817], [-0.661, 0.667, 12.835], [-0.603, 2.996, 12.865], [-10.767, 3.169, 12.858], [-9.392, 1.833, 14.475], [-11.851, 6.673, 14.49], [-9.374, 6.658, 14.484], [-4.36, 6.598, 14.512], [-11.866, 1.837, 14.526], [-9.402, 4.26, 14.499], [-6.907, 4.2, 14.526], [-6.895, 1.786, 14.521], [-4.378, 1.79, 14.536], [-1.877, 6.635, 14.517], [-6.837, 6.626, 14.514], [-1.885, 1.789, 14.548], [-1.867, 4.232, 14.564], [-4.373, 4.198, 14.557], [-11.886, 4.288, 14.554], [-3.121, 0.598, 16.262], [-0.611, 0.618, 16.247], [-10.618, 0.623, 16.248], [-8.135, 0.614, 16.232], [-5.626, 0.598, 16.252], [-3.122, 5.425, 16.253], [-0.618, 5.453, 16.275], [-10.623, 5.455, 16.237], [-8.138, 5.434, 16.24], [-5.633, 5.42, 16.245], [-3.133, 3.01, 16.267], [-0.613, 3.029, 16.262], [-10.624, 3.035, 16.241], [-8.139, 3.023, 16.241], [-5.629, 3.006, 16.254], [-1.873, 6.635, 18.001], [-11.876, 6.643, 17.992], [-9.375, 6.64, 17.991], [-6.884, 6.631, 17.985], [-4.381, 6.629, 17.991], [-1.876, 4.225, 17.986], [-11.876, 4.233, 17.989], [-9.374, 4.23, 17.984], [-6.876, 4.223, 17.976], [-4.38, 4.223, 17.997], [-1.87, 1.818, 17.992], [-11.874, 1.823, 17.991], [-9.377, 1.822, 17.984], [-6.881, 1.817, 17.982], [-4.377, 1.809, 17.991], [-0.624, 5.43, 19.732], [-10.628, 5.426, 19.731], [-8.122, 5.436, 19.731], [-5.63, 5.43, 19.732], [-3.129, 5.428, 19.739], [-0.626, 3.019, 19.736], [-10.623, 3.028, 19.732], [-8.122, 3.025, 19.731], [-5.625, 3.024, 19.74], [-3.128, 3.023, 19.739], [-0.62, 0.62, 19.742], [-10.628, 0.616, 19.732], [-8.127, 0.618, 19.738], [-5.626, 0.615, 19.736], [-3.127, 0.61, 19.738], [-11.888, 4.223, 21.463], [-9.372, 4.232, 21.463], [-6.869, 4.234, 21.484], [-4.376, 4.234, 21.479], [-1.878, 4.225, 21.485], [-11.879, 1.819, 21.465], [-9.368, 1.82, 21.476], [-6.87, 1.826, 21.468], [-4.38, 1.822, 21.486], [-1.882, 1.816, 21.478], [-11.883, 6.622, 21.473], [-9.38, 6.633, 21.468], [-6.875, 6.641, 21.478], [-4.375, 6.638, 21.488], [-1.873, 6.629, 21.474]]}}], "notes_on_the_results": {"notes": ["in cells 1, 2 and 3 the two interfaces together are rich in the semiconductor's anions, as the search could choose among a face's endings and add atoms; a real contact with fewer to draw on could have another barrier", "at electron barriers under 0.18 eV the Fermi level is inside r²SCAN's own conduction band, whose electrons may hold the barrier up", "the search could add or remove atoms at the chemical potentials given, as if from a reservoir, and the interface energy includes what that gained; had the two crystals been their only source, with pure elements left over, the same cells would give 1.35 J/m², or less if those elements reacted in turn", "the calculated gap is 0.2 to 0.4 eV narrower than the measured one", "the learned potential has no spin; in r²SCAN the moments were started parallel, and some may have turned over; no other start was tried, though another order may lie lower, and the real crystal may be antiferromagnetic or nonmagnetic"]}, "run_times": ["structure search with the learned potential PET-MAD, 5 runs (107 to 209 atoms): 676 to 1,172 s each on 16 vCPUs (AMD EPYC).", "r²SCAN relaxation in our DFT code, 2 runs (107 to 170 atoms): 454 to 651 s each on 16 vCPUs (AMD EPYC, Intel Xeon).", "r²SCAN single point in our DFT code (170 atoms): 11,945 s on 60 vCPUs (Intel Xeon).", "r²SCAN single point in our DFT code (107 atoms): 396 s on 16 vCPUs (AMD EPYC).", "r²SCAN relaxation in our DFT code (209 atoms): 600 s on 60 vCPUs (Intel Xeon).", "r²SCAN single point in our DFT code (209 atoms): 1,050 s on 60 vCPUs (AMD EPYC).", "r²SCAN relaxation of the bulk contact, strained and unstrained, in our DFT code, 3 runs (1 atoms): 13 to 38 s each on 4 vCPUs (AMD EPYC)."]}